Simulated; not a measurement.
{"film": "amorphous InGaZnO₄ (cooled at 3 K/ps)", "atoms_in_a_cell": {"In": 24, "Ga": 24, "Zn": 24, "O": 96}, "method": "Plane-wave PAW calculations in our DFT code, on periodic amorphous cells of about 72 metal atoms, which a learned potential quenched and r²SCAN relaxed. The other methods are single points there, and the nuclei are at rest. DD-PBE0 has 1/ε∞ of exact exchange, and HISS is a double range-separated hybrid. DD-RSH-CAM has Thomas and Fermi's range here, counting the d shells, which isn't fitted to ε(q) as the published method's is. In the gaps that share is 0.275 and that range 1.29 Å⁻¹, while for ε∞ DD-PBE0's share is 1.11 over r²SCAN's ε∞ of the cell. The structures are from the one k-point (¼, ¼, ¼), and the levels and masses from a 2×2×2 mesh that includes Γ. Permittivities are by perturbation theory, with the field on a shifted 2×2×2 mesh. The middle of the smooth cutoff is at 540 eV, or 510 in the hybrids and 570 in TASK, and the ageing's trials were at 330.", "film's_making": "The film is modelled by 8 cubic, periodic and stoichiometric cells of 168 atoms, with no surface and no hydrogen of their own. A learned potential cooled each from a melt, at 3 K/ps from 1,900 to 700 K, at no pressure. r²SCAN relaxed the cells to zero pressure, though a cube keeps a shear stress of about 1 GPa, and aged them: it put a vacancy (neutral, and +2) or a proton at each O, or a hydride beside each metal atom, relaxed, undid that and relaxed again, and kept any form that was over 0.04 eV lower with no O–O or metal–metal bond. A wider search can still find lower ones. A sputtered or ALD film isn't made so, and its structure may differ.", "definitions": "The gap is from the highest filled level to the lowest empty one. The former is a localised tail state, so it isn't a Tauc gap. An edge's zero is the electrostatic potential within 0.5 Å of the O nuclei, less the free atom's, as a mean. It depends on the PAW datasets, so only changes between films in one method mean anything. Those aren't band offsets, since the zero moves with O's neighbours, as a core level does. The mass is the mean of three at the conduction band's minimum, with no carriers. The ions' part is harmonic and at fixed strain, and one soft mode can raise it greatly, so a film's is its cells' median. A metal atom is bonded to each O within 2.65 Å for In, 2.4 for Ga and 2.5 for Zn. The number of atoms that a state is spread over is the inverse of the sum of their shares' squares. Bragg strength is the mean of the three largest |⟨exp(ik·r)⟩|², and crystal-like atoms are counted by Steinhardt's q₆, each for the more ordered of the cations and the anions. A cell that passed 0.35 or 25% was dropped.", "known_errors": "In one cell of InGaZnO₄, Γ alone gave gaps within 0.05 eV (1.1%) of this mesh's in r²SCAN, TASK, HSE06, PBE0, DD-RSH-CAM and G₀W₀, and finer meshes raised r²SCAN's ε∞ by 0.4%. G₀W₀'s gap there, at Γ, was 21% wider from HSE06 than from r²SCAN. Before any ageing, eight cells of InGaZnO₄ that were three times as large had mean gaps at Γ 11 ± 4% narrower in r²SCAN and 7 ± 2% in HSE06 than eight of this size (with standard errors). So the gap isn't converged in size, probably since a larger cell holds a deeper tail state. In r²SCAN those cells were 1.3 ± 0.8% denser, and their mean bonds 0.1 to 0.2% longer. For ten cells drawn at random across the films, r²SCAN in VASP (at 600 eV, with its own PAW datasets) gave gaps at Γ 1.2 to 2.7% narrower than our DFT code's, and pressures of 0.8 to 1.1 GPa, which our DFT code's stiffnesses turn into 0.8 to 1.2% more volume. With harder datasets, at 750 eV and Γ alone, one of them had −0.6 GPa.", "lab_check": "Against measured films, r²SCAN's densities of InGaZnO₄, In₂O₃ and Ga₂O₃ were 2.3% off and the peaks of six bond lengths 0.9% (root mean squares), within our bars of 5 and 2%. Ten measured gaps, of eight compositions from In:Ga:Zn 1:0:1 to Ga₂O₃, were compared with the nearest of ours. On average HSE06's were 21% too narrow, which misses our bar of 15%, r²SCAN's 56%, TASK's 25% and those of G₀W₀ on r²SCAN 6%, while HISS's were 8% too wide, DD-PBE0's 9% and DD-RSH-CAM's 34%. A measured gap is an extrapolated onset, which leaves out the tail states that set these. HSE06's changes with composition were off by 18% of the measured changes (0.14 eV), within our bar of 50%. With no bar set, for InGaZnO₄ and Ga₂O₃ the root of DD-PBE0's ε∞ was 3 to 5% under the refractive index at 620 to 980 nm, and that ε∞ with the ions' part was 1 and 10% over the static permittivity. The masses and edges weren't checked.", "cell": 8, "structure_in_r²SCAN": {"cube's_side_Å": 12.7998, "positions_Å": ["In 3.309 7.462 10.719", "In 1.565 2.414 0.083", "In 3.344 12.559 1.268", "In 8.093 11.287 4.110", "In 6.649 1.837 9.592", "In 2.282 1.694 6.851", "In 10.762 3.129 1.894", "In 8.739 3.695 11.924", "In 10.552 9.214 2.308", "In 0.847 1.520 3.126", "In 9.504 4.721 5.448", "In 4.642 6.646 4.094", "In 9.839 6.430 0.818", "In 9.590 12.225 9.585", "In 8.465 1.736 3.641", "In 0.386 2.197 9.697", "In 0.007 8.459 12.473", "In 6.364 6.608 12.548", "In 4.215 10.121 3.417", "In 11.172 12.488 4.339", "In 6.746 7.960 9.326", "In 1.466 11.337 4.990", "In 6.360 8.952 6.029", "In 8.217 9.496 12.114", "Ga 10.770 11.162 12.134", "Ga 11.533 9.769 9.864", "Ga 5.297 10.047 12.294", "Ga 11.992 7.045 4.428", "Ga 6.511 12.653 11.673", "Ga 3.852 7.269 7.481", "Ga 3.661 4.992 1.367", "Ga 9.002 10.001 7.107", "Ga 0.268 11.559 1.492", "Ga 3.488 8.062 0.946", "Ga 0.517 5.094 2.166", "Ga 4.428 11.607 6.549", "Ga 6.282 11.766 1.753", "Ga 0.763 8.583 2.673", "Ga 4.048 11.903 9.710", "Ga 9.928 6.866 10.548", "Ga 5.049 5.115 9.583", "Ga 3.616 2.158 10.123", "Ga 9.913 2.663 8.698", "Ga 5.312 2.295 2.107", "Ga 11.523 1.082 12.489", "Ga 0.816 5.386 6.441", "Ga 7.541 4.743 2.281", "Ga 5.957 1.612 6.345", "Zn 6.186 3.770 4.457", "Zn 11.558 4.757 8.149", "Zn 11.716 4.216 11.934", "Zn 4.056 4.279 6.631", "Zn 11.974 3.230 4.858", "Zn 12.792 7.170 9.377", "Zn 8.446 7.044 4.221", "Zn 9.554 12.244 1.647", "Zn 1.835 8.342 5.471", "Zn 8.678 0.555 6.860", "Zn 1.894 9.871 8.528", "Zn 6.833 11.004 8.951", "Zn 6.782 8.338 2.354", "Zn 2.218 4.755 9.074", "Zn 12.033 12.679 7.558", "Zn 1.125 11.870 11.241", "Zn 6.652 5.875 6.713", "Zn 12.240 9.770 6.995", "Zn 5.588 3.260 12.113", "Zn 1.623 5.374 11.837", "Zn 8.243 4.862 8.820", "Zn 3.944 0.797 4.369", "Zn 2.663 3.662 4.172", "Zn 9.721 7.194 7.605", "O 9.634 10.397 0.630", "O 4.121 6.421 0.296", "O 0.116 9.035 8.828", "O 9.137 0.151 5.056", "O 7.173 1.431 7.691", "O 12.563 1.977 1.165", "O 10.022 1.215 2.331", "O 7.443 12.536 10.059", "O 10.486 2.677 12.484", "O 10.461 8.979 7.317", "O 0.714 5.584 8.320", "O 2.752 12.380 6.399", "O 5.279 0.576 1.471", "O 0.361 12.156 3.241", "O 11.534 12.274 0.737", "O 0.235 0.908 11.336", "O 11.989 8.792 3.848", "O 3.475 5.190 3.168", "O 8.621 7.401 12.039", "O 6.428 4.842 8.356", "O 7.436 9.340 7.919", "O 2.326 2.798 8.959", "O 6.689 1.680 11.755", "O 7.045 11.366 0.069", "O 5.462 6.761 10.489", "O 11.415 11.349 8.841", "O 0.630 3.732 3.431", "O 8.498 3.079 9.872", "O 7.731 12.675 2.573", "O 4.594 10.806 1.216", "O 12.196 11.547 5.940", "O 4.659 2.583 3.788", "O 10.181 0.975 8.127", "O 8.455 6.481 6.325", "O 5.684 7.519 7.459", "O 0.664 3.717 11.354", "O 2.158 4.203 6.070", "O 3.787 8.939 12.102", "O 0.379 7.068 5.856", "O 8.233 9.765 5.438", "O 1.655 11.842 0.346", "O 1.158 7.163 11.155", "O 4.672 10.066 5.534", "O 11.451 3.306 9.461", "O 11.950 4.544 6.212", "O 4.894 11.689 11.362", "O 2.469 1.593 1.807", "O 6.936 4.674 11.941", "O 8.585 11.621 7.792", "O 6.471 7.714 4.339", "O 7.811 5.046 4.080", "O 0.495 1.246 7.841", "O 4.354 2.397 6.819", "O 5.336 5.157 5.478", "O 5.451 0.016 5.558", "O 0.517 6.658 3.112", "O 4.961 11.120 8.264", "O 4.618 3.509 0.903", "O 12.614 9.811 1.510", "O 2.261 1.766 4.742", "O 6.491 6.148 1.808", "O 10.967 6.418 8.888", "O 6.443 10.369 3.064", "O 12.220 1.400 4.668", "O 10.101 3.293 4.013", "O 9.051 4.534 1.245", "O 6.420 8.687 0.380", "O 10.364 6.323 4.380", "O 3.092 1.661 11.754", "O 9.502 4.043 7.496", "O 3.106 8.289 8.803", "O 1.991 9.480 3.823", "O 8.478 6.786 9.316", "O 5.087 3.338 10.177", "O 10.180 5.324 11.583", "O 7.062 2.931 2.371", "O 9.726 10.297 10.673", "O 3.396 7.277 5.723", "O 7.241 2.372 5.224", "O 1.859 4.653 0.870", "O 6.609 9.620 10.639", "O 11.775 4.848 1.167", "O 3.829 5.509 8.137", "O 11.310 8.095 10.839", "O 3.263 11.989 3.460", "O 8.829 7.890 2.411", "O 10.258 0.056 11.464", "O 1.414 9.864 6.588", "O 2.303 11.351 9.773", "O 4.335 8.198 2.588", "O 4.607 0.829 9.362", "O 12.429 10.440 11.476", "O 3.212 5.325 10.646", "O 1.673 8.070 1.081", "O 11.349 7.723 0.978", "O 10.056 11.064 3.252"], "greatest_shear_stress_from_being_held_cubic_GPa": 1.3}, "network_in_r²SCAN": {"percent_of_atoms_by_their_number_of_bonds": {"In": {"5": 38, "6": 62}, "Ga": {"4": 67, "5": 29, "6": 4}, "Zn": {"4": 67, "5": 29, "6": 4}, "O": {"2": 1, "3": 39, "4": 60}}, "bonds'_quartiles_Å": {"In–O": [2.109, 2.173, 2.25], "Ga–O": [1.844, 1.875, 1.91], "Zn–O": [1.954, 2.001, 2.085]}, "percent_of_linked_polyhedra_that_share": {"a corner": 79, "an edge": 21, "a face": 1}, "radius_of_a_cell's_widest_void_to_the_nuclei_Å": 2.4, "Bragg_strength": 0.14, "percent_of_crystal-like_atoms": 0, "mean_Bader_charges_e": {"In": 1.95, "Ga": 1.94, "Zn": 1.32, "O": -1.3}}, "edge_states_in_HSE06": {"highest_filled": {"atoms_that_it_is_spread_over": 15, "percent_on": {"In": 2, "Ga": 1, "Zn": 12, "O": 86}}, "lowest_empty": {"atoms_that_it_is_spread_over": 151, "percent_on": {"In": 23, "Ga": 12, "Zn": 14, "O": 51}}}, "warnings_on_these_values": ["permittivities: soft_polar_mode"], "values": {"gap, in eV": {"r²SCAN": 1.43, "TASK": 2.41, "HSE06": 2.55, "HISS": 3.5, "DD-PBE0": 3.5, "DD-RSH-CAM": 4.3, "G₀W₀ on r²SCAN": 2.96}, "valence edge against a reference at the O atoms, in eV": {"r²SCAN": -10.17, "TASK": -10.68, "HSE06": -11.01, "HISS": -12.04, "DD-PBE0": -11.6, "DD-RSH-CAM": -12.42}, "conduction edge against a reference at the O atoms, in eV": {"r²SCAN": -8.74, "TASK": -8.27, "HSE06": -8.45, "HISS": -8.54, "DD-PBE0": -8.11, "DD-RSH-CAM": -8.12}, "electron's effective mass, in m₀": {"r²SCAN": 0.23, "TASK": 0.283, "HSE06": 0.254}, "optical permittivity ε∞": {"r²SCAN": 4.08, "DD-PBE0": 3.68}, "ions' part of the static permittivity": {"r²SCAN": 9.7}, "density, in g/cm³": {"r²SCAN": 5.97}, "mean In–O bond, in Å": {"r²SCAN": 2.194}, "mean Ga–O bond, in Å": {"r²SCAN": 1.89}, "mean Zn–O bond, in Å": {"r²SCAN": 2.028}, "mean number of bonds of In": {"r²SCAN": 5.62}, "mean number of bonds of Ga": {"r²SCAN": 4.38}, "mean number of bonds of Zn": {"r²SCAN": 4.38}, "mean number of bonds of O": {"r²SCAN": 3.59}}, "ageing_in_r²SCAN": {"trials": 369, "of_which_lowered_the_cell": 3, "lower_forms_taken": 1, "each_cell's_fall_in_energy_eV": [0.36], "like_trials_afterwards_at_random_sites": 24, "falls_of_over_0.04_eV_in_those": []}, "note_on_the_runs": "A run of the ageing, or of its test, holds dozens to hundreds of relaxations, of which only the longest gives the steps and atoms below. A figure in a warning there is one run's.", "run_times": ["anneals by molecular dynamics, and relaxations with a learned potential, and not DFT, 35 runs (168 atoms): 156 to 1,033 s each on one shared H100.", "r²SCAN relaxation of the atoms and the volume, in our DFT code, 2 runs (168 atoms): 8 to 13 s each on one H200.", "r²SCAN relaxations that age the cell, in our DFT code (169 atoms): 1,131 s on one H200.", "permittivities by perturbation theory, in r²SCAN and then DD-PBE0, in our DFT code (168 atoms): 168 s on one H200.", "single points in r²SCAN, TASK, HSE06, HISS, DD-PBE0, DD-RSH-CAM, with the search for lower states, in our DFT code (168 atoms): 177 s on one H200.", "G₀W₀ on r²SCAN, in our DFT code (168 atoms): 51 s on one H200.", "effective masses by perturbation theory, in r²SCAN, TASK and HSE06, in our DFT code (168 atoms): 24 s on one H200.", "r²SCAN relaxations that test the cell's ageing, in our DFT code (167 atoms): 86 s on one H200."]}